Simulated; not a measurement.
{"material": "ScRh on InGaP₂(001)", "family": "metallic compounds on III–V and II–VI semiconductors", "design": {"semiconductor": "InGaP2", "face": "(001)", "contact": "ScRh"}, "name": "ScRh on InGaP₂(001)", "semiconductor": "InGaP2", "semiconductor_face": "(001)", "contact": "ScRh", "contact_structure": "relaxed from COD 2310892", "contact_space_group": "Pm-3m", "spin": "none, so any magnetic order is left out", "terminating_element": null, "segregated_element": null, "method": "Periodic cells of alternating semiconductor and contact, each with two interfaces and its own orientation of the contact, which takes the strain. The learned potential PET-MAD chose each cell's endings and arrangement. Our DFT code then relaxed all but the semiconductor's middle in r²SCAN (PAW, 480 eV). A barrier joins r²SCAN's Fermi level to the bulk's HSE06 band edges through the electrostatic potential in that middle, with spin–orbit coupling in the valence edge. It and the interface energy are means of the cell's two interfaces. The interface energy is against the bulk semiconductor and the strained contact, whose strain energy is the learned potential's, at the chemical potentials given, which are in the middle of any range that is left free, and against the pure element for any added atoms. That with no reservoir has each cell at the potentials that favour it least, of those that the two crystals allow with the difference between the two mixed elements held as given. A relaxation has settled once its forces are under 0.12 eV/Å and the next step promises under 0.03 eV, or once they are under 0.35 eV/Å and two steps have gained under 0.03 eV.", "check_against_measurements": {"summary": "This method failed its comparison with measurements on such contacts. Against 47 published barriers of cleanly laid contacts on III–V crystals, nearly all pure metals and two on an antimony-covered face, it was 0.30 eV off (root mean square), and 0.19 eV too low on average. The difference between two contacts on one crystal was 0.22 eV off, which is worse than the 0.17 eV of predicting none, though the difference between two semiconductors under one metal did beat that. These compounds, the ordered alloys and interface energies are unchecked. So these values are this method's, and aren't known to be a real contact's.", "properties": {}}, "notes": ["every interface is clean and at 0 K; the search lets the outer 3 to 4 Å of each crystal mix, which for a reactive metal can take up most or all of the contact, as that may be only 11 Å thick", "the search is short and can miss the lowest arrangement, and the barriers have no image lowering or band bending", "the k-mesh is shifted to leave out the zone's centre, so states at a band's very edge aren't sampled; a negative barrier means that the Fermi level lies in the band, and its size is rough", "VASP supplied the band edges' small steps from the k-mesh to the true extrema, and the spin–orbit shift", "the two mixed elements' chemical potentials differ as the energies of formation of InP and GaP do, or as nearly as the contact allows", "InGaP₂ is an ordered crystal, which stands for the alloy with equal parts"], "caution": "Some of these results are doubtful; see the notes after them.", "electron_barrier_eV": 0.58, "hole_barrier_eV": 1.15, "hse06_band_gap_eV": 1.73, "interface_energy_J_per_m2": 0.21, "interface_energy_with_no_reservoir_J_per_m2": 1.29, "values_are": "means over the cells", "cells_without_a_result": 0, "barrier_standard_error_eV": 0.14, "barrier_standard_error_is": "from the 0.14 eV by which such a contact's cells usually scatter", "chemical_potentials_against_the_elements_eV": {"In": -0.35, "Ga": -0.64, "P": -0.35, "Sc": -1.09, "Rh": -1.09}, "cells": [{"contact_face": "(100)", "contact_strains_percent": [-1.4, -1.4], "area_angstrom2": 80.1, "formula": "Ga20In20P46Rh32Sc40", "electron_barrier_eV": 0.58, "hole_barrier_eV": 1.15, "interface_energy_J_per_m2": 0.21, "k_mesh": [4, 4, 1], "largest_force_eV_per_angstrom": 0.087, "relaxation_settled": true, "thickest_mixed_layer_angstrom": 3.7, "contact_atoms": 72, "contact_atoms_over_3.6_angstrom_from_the_semiconductors": 37, "structure_from_the_learned_potential": {"lattice_angstrom": [[4.002, 8.004, 0.0], [-8.004, 4.002, 0.0], [2.308, -2.97, 39.41]], "species": ["Sc", "Sc", "Sc", "Sc", "Sc", "Sc", "Sc", "Sc", "Rh", "Rh", "Rh", "Rh", "Rh", "Rh", "Rh", "Rh", "Sc", "P", "Sc", "Sc", "Sc", "Sc", "Sc", "Sc", "P", "P", "P", "P", "In", "Sc", "In", "In", "In", "In", "Sc", "P", "P", "P", "P", "P", "Ga", "Ga", "Ga", "Ga", "Ga", "P", "P", "P", "P", "P", "In", "In", "In", "In", "In", "P", "P", "P", "P", "P", "Ga", "Ga", "Ga", "Ga", "Ga", "P", "P", "P", "P", "P", "In", "In", "In", "In", "In", "P", "P", "P", "P", "P", "Ga", "Ga", "Ga", "Ga", "Ga", "P", "P", "P", "P", "P", "In", "In", "In", "In", "In", "P", "P", "P", "P", "P", "Ga", "Ga", "Ga", "Ga", "Ga", "Sc", "P", "P", "P", "P", "Sc", "Sc", "Sc", "Sc", "Sc", "Sc", "P", "P", "Rh", "Rh", "Rh", "Rh", "Rh", "Rh", "Rh", "Rh", "Sc", "Sc", "Sc", "Sc", "Sc", "Sc", "Sc", "Sc", "Rh", "Rh", "Rh", "Rh", "Rh", "Rh", "Rh", "Rh", "Sc", "Sc", "Sc", "Sc", "Sc", "Sc", "Sc", "Sc", "Rh", "Rh", "Rh", "Rh", "Rh", "Rh", "Rh", "Rh"], "cartesian_positions_angstrom": [[-0.117, 6.387, -16.373], [-4.118, 8.393, -16.32], [-6.122, 4.394, -16.281], [-1.093, 9.422, -16.264], [-3.12, 5.358, -16.266], [0.849, 3.366, -16.212], [2.88, 7.435, -16.218], [-2.125, 2.394, -16.184], [-2.163, 7.414, -14.715], [1.969, 5.339, -14.669], [-3.139, 10.358, -14.638], [-5.094, 6.436, -14.63], [0.856, 8.429, -14.624], [-1.174, 4.341, -14.574], [-0.128, 1.389, -14.54], [-4.114, 3.403, -14.556], [-0.089, 6.306, -13.361], [-4.091, 8.365, -13.279], [-6.059, 4.395, -13.118], [-1.464, 9.306, -12.846], [-3.165, 5.71, -12.871], [-2.176, 2.46, -12.815], [1.297, 3.55, -12.658], [2.997, 7.004, -12.717], [0.746, 8.256, -12.103], [-0.032, 1.332, -11.966], [-0.957, 4.568, -11.731], [-4.214, 3.655, -11.541], [-1.33, 7.078, -10.577], [-3.979, 8.226, -10.582], [1.908, 6.003, -9.867], [-1.834, 10.134, -9.924], [-6.144, 6.392, -9.929], [2.143, 8.905, -9.87], [-2.416, 4.13, -9.572], [-3.948, 5.995, -8.476], [-3.931, 9.888, -8.33], [-0.185, 6.027, -8.424], [-3.85, 2.068, -8.351], [-0.072, 2.054, -8.342], [-4.075, 4.065, -6.98], [-3.908, 7.92, -7.013], [-0.022, -0.013, -7.061], [-0.025, 4.023, -6.994], [0.008, 8.013, -7.038], [-6.051, 4.003, -5.725], [2.026, 4.003, -5.758], [2.0, 7.988, -5.742], [-2.036, 4.02, -5.708], [-1.951, 8.001, -5.7], [-2.001, 10.005, -4.164], [-6.003, 6.003, -4.164], [2.001, 6.003, -4.164], [-2.001, 2.001, -4.164], [-2.001, 6.003, -4.164], [0.0, 10.005, -2.616], [-4.002, 6.003, -2.616], [-4.002, 10.005, -2.616], [0.0, 2.001, -2.616], [0.0, 6.003, -2.616], [-4.002, 4.002, -1.308], [-4.002, 8.004, -1.308], [0.0, 0.0, -1.308], [0.0, 4.002, -1.308], [0.0, 8.004, -1.308], [-6.003, 4.002, 0.0], [2.001, 4.002, 0.0], [2.001, 8.004, 0.0], [-2.001, 4.002, 0.0], [-2.001, 8.004, 0.0], [-2.001, 10.005, 1.549], [-6.003, 6.003, 1.549], [2.001, 6.003, 1.549], [-2.001, 2.001, 1.549], [-2.001, 6.003, 1.549], [0.0, 10.005, 3.098], [-4.002, 6.003, 3.098], [-4.002, 10.005, 3.098], [0.0, 2.001, 3.098], [0.0, 6.003, 3.098], [-4.002, 4.002, 4.406], [-4.002, 8.004, 4.406], [0.0, 0.0, 4.406], [0.0, 4.002, 4.406], [0.0, 8.004, 4.406], [-5.991, 3.986, 5.744], [2.0, 3.949, 5.708], [2.004, 8.066, 5.7], [-1.999, 3.999, 5.73], [-2.013, 7.999, 5.714], [2.012, 6.01, 7.129], [-2.064, 6.011, 7.251], [-2.06, 9.972, 7.288], [-6.012, 5.982, 7.316], [-1.906, 2.033, 7.316], [0.021, 9.86, 8.751], [-4.12, 9.996, 8.751], [0.046, 5.959, 8.812], [0.073, 2.124, 8.958], [-4.024, 5.998, 9.012], [-4.247, 3.768, 10.074], [3.962, 7.996, 10.025], [0.348, 7.964, 10.141], [0.768, 4.076, 10.379], [-4.606, 8.299, 10.477], [-1.893, 5.683, 10.49], [-6.18, 3.466, 11.282], [2.196, 8.053, 11.604], [-2.777, 3.75, 12.045], [-1.096, 7.493, 12.124], [-2.964, 9.261, 12.718], [-0.486, 2.575, 12.942], [1.286, 5.859, 12.882], [0.392, 9.422, 13.172], [-5.102, 4.525, 13.294], [-1.94, 5.584, 13.671], [-5.847, 7.334, 13.829], [-3.739, 11.388, 14.06], [2.271, 8.439, 14.765], [-0.701, 7.513, 14.866], [-2.813, 3.398, 14.888], [-4.883, 9.409, 14.848], [0.16, 4.397, 14.96], [-6.938, 5.447, 15.01], [-1.745, 10.437, 15.004], [-3.968, 6.453, 15.046], [1.189, 6.466, 16.51], [-0.874, 2.404, 16.567], [0.24, 9.41, 16.562], [-2.775, 8.414, 16.53], [-4.789, 4.403, 16.64], [-5.839, 7.447, 16.692], [-1.796, 5.425, 16.69], [-3.837, 11.411, 16.765], [0.185, 4.429, 18.251], [-6.827, 5.423, 18.27], [-3.808, 6.434, 18.25], [-2.812, 3.415, 18.268], [2.18, 8.417, 18.287], [-4.814, 9.422, 18.273], [-1.802, 10.408, 18.259], [-0.805, 7.433, 18.227], [-0.815, 2.422, 19.877], [-3.811, 11.42, 19.936], [-4.814, 4.418, 19.895], [0.184, 9.423, 19.873], [1.186, 6.426, 19.866], [-5.812, 7.425, 19.873], [-2.806, 8.427, 19.874], [-1.811, 5.43, 19.882], [0.183, 4.425, 21.489], [-6.818, 5.409, 21.511], [-3.806, 6.418, 21.501], [-2.818, 3.422, 21.512], [2.19, 8.425, 21.512], [-4.807, 9.434, 21.524], [-1.816, 10.427, 21.537], [-0.815, 7.428, 21.507]]}, "structure_relaxed_in_r2scan": {"lattice_angstrom": [[4.002, 8.004, 0.0], [-8.004, 4.002, 0.0], [2.349, -2.957, 39.504]], "species": ["Sc", "Sc", "Sc", "Sc", "Sc", "Sc", "Sc", "Sc", "Rh", "Rh", "Rh", "Rh", "Rh", "Rh", "Rh", "Rh", "Sc", "P", "Sc", "Sc", "Sc", "Sc", "Sc", "Sc", "P", "P", "P", "P", "In", "Sc", "In", "In", "In", "In", "Sc", "P", "P", "P", "P", "P", "Ga", "Ga", "Ga", "Ga", "Ga", "P", "P", "P", "P", "P", "In", "In", "In", "In", "In", "P", "P", "P", "P", "P", "Ga", "Ga", "Ga", "Ga", "Ga", "P", "P", "P", "P", "P", "In", "In", "In", "In", "In", "P", "P", "P", "P", "P", "Ga", "Ga", "Ga", "Ga", "Ga", "P", "P", "P", "P", "P", "In", "In", "In", "In", "In", "P", "P", "P", "P", "P", "Ga", "Ga", "Ga", "Ga", "Ga", "Sc", "P", "P", "P", "P", "Sc", "Sc", "Sc", "Sc", "Sc", "Sc", "P", "P", "Rh", "Rh", "Rh", "Rh", "Rh", "Rh", "Rh", "Rh", "Sc", "Sc", "Sc", "Sc", "Sc", "Sc", "Sc", "Sc", "Rh", "Rh", "Rh", "Rh", "Rh", "Rh", "Rh", "Rh", "Sc", "Sc", "Sc", "Sc", "Sc", "Sc", "Sc", "Sc", "Rh", "Rh", "Rh", "Rh", "Rh", "Rh", "Rh", "Rh"], "cartesian_positions_angstrom": [[-0.156, 6.382, -16.402], [-4.156, 8.39, -16.392], [-6.158, 4.385, -16.368], [-1.149, 9.4, -16.282], [-3.159, 5.37, -16.275], [0.823, 3.371, -16.239], [2.838, 7.409, -16.253], [-2.168, 2.382, -16.216], [-2.241, 7.408, -14.722], [1.936, 5.336, -14.706], [-3.178, 10.335, -14.694], [-5.119, 6.452, -14.678], [0.796, 8.382, -14.694], [-1.21, 4.343, -14.657], [-0.152, 1.376, -14.676], [-4.145, 3.39, -14.663], [-0.174, 6.278, -13.357], [-4.138, 8.386, -13.398], [-6.082, 4.38, -13.254], [-1.523, 9.295, -12.825], [-3.241, 5.711, -12.824], [-2.246, 2.477, -12.767], [1.274, 3.544, -12.682], [2.939, 7.034, -12.768], [0.689, 8.247, -12.18], [-0.041, 1.346, -12.141], [-1.02, 4.548, -11.677], [-4.374, 3.631, -11.544], [-1.515, 6.897, -10.422], [-4.022, 8.341, -10.637], [1.952, 6.248, -9.959], [-1.768, 10.037, -9.877], [-6.057, 6.289, -9.997], [2.157, 9.116, -9.999], [-2.635, 3.961, -9.65], [-3.92, 5.973, -8.43], [-3.936, 9.925, -8.344], [-0.059, 6.067, -8.417], [-3.855, 2.059, -8.231], [-0.002, 2.01, -8.364], [-4.05, 4.064, -6.916], [-3.932, 7.946, -7.018], [0.009, -0.005, -7.072], [-0.002, 4.015, -7.067], [0.046, 7.992, -7.006], [-6.045, 4.004, -5.692], [2.017, 4.005, -5.752], [2.039, 7.995, -5.717], [-1.988, 4.016, -5.706], [-1.956, 7.999, -5.7], [-2.001, 10.005, -4.164], [-6.003, 6.003, -4.164], [2.001, 6.003, -4.164], [-2.001, 2.001, -4.164], [-2.001, 6.003, -4.164], [0.0, 10.005, -2.616], [-4.002, 6.003, -2.616], [-4.002, 10.005, -2.616], [0.0, 2.001, -2.616], [0.0, 6.003, -2.616], [-4.002, 4.002, -1.308], [-4.002, 8.004, -1.308], [0.0, 0.0, -1.308], [0.0, 4.002, -1.308], [0.0, 8.004, -1.308], [-6.003, 4.002, 0.0], [2.001, 4.002, 0.0], [2.001, 8.004, 0.0], [-2.001, 4.002, 0.0], [-2.001, 8.004, 0.0], [-2.001, 10.005, 1.549], [-6.003, 6.003, 1.549], [2.001, 6.003, 1.549], [-2.001, 2.001, 1.549], [-2.001, 6.003, 1.549], [0.0, 10.005, 3.098], [-4.002, 6.003, 3.098], [-4.002, 10.005, 3.098], [0.0, 2.001, 3.098], [0.0, 6.003, 3.098], [-4.002, 4.002, 4.406], [-4.002, 8.004, 4.406], [0.0, 0.0, 4.406], [0.0, 4.002, 4.406], [0.0, 8.004, 4.406], [-5.989, 3.986, 5.73], [2.003, 3.949, 5.705], [2.002, 8.063, 5.687], [-2.009, 4.015, 5.732], [-2.011, 8.0, 5.71], [2.022, 6.013, 7.134], [-2.072, 6.027, 7.283], [-2.049, 9.976, 7.286], [-5.97, 5.97, 7.322], [-1.909, 2.03, 7.305], [0.023, 9.865, 8.743], [-4.102, 10.014, 8.741], [0.053, 5.913, 8.804], [0.079, 2.108, 8.912], [-4.022, 6.088, 9.066], [-4.228, 3.78, 10.082], [3.96, 8.015, 10.015], [0.308, 7.948, 10.121], [0.722, 4.019, 10.309], [-4.649, 8.37, 10.47], [-1.882, 5.632, 10.5], [-6.178, 3.502, 11.265], [2.168, 8.002, 11.545], [-2.763, 3.701, 12.056], [-1.115, 7.502, 12.092], [-2.952, 9.298, 12.748], [-0.388, 2.627, 12.917], [1.472, 5.605, 12.64], [0.467, 9.372, 13.192], [-5.072, 4.471, 13.301], [-1.872, 5.574, 13.651], [-5.82, 7.338, 13.816], [-3.788, 11.39, 14.034], [2.315, 8.492, 14.855], [-0.746, 7.541, 14.921], [-2.799, 3.435, 14.936], [-4.882, 9.386, 14.867], [0.204, 4.4, 14.957], [-6.902, 5.442, 14.985], [-1.777, 10.47, 15.016], [-3.976, 6.442, 15.031], [1.187, 6.459, 16.464], [-0.846, 2.427, 16.55], [0.223, 9.43, 16.566], [-2.793, 8.424, 16.493], [-4.798, 4.418, 16.625], [-5.833, 7.449, 16.677], [-1.799, 5.432, 16.68], [-3.833, 11.416, 16.735], [0.191, 4.44, 18.266], [-6.826, 5.434, 18.286], [-3.809, 6.444, 18.271], [-2.816, 3.425, 18.282], [2.175, 8.43, 18.279], [-4.818, 9.436, 18.277], [-1.813, 10.423, 18.283], [-0.806, 7.445, 18.234], [-0.817, 2.431, 19.9], [-3.822, 11.432, 19.952], [-4.821, 4.43, 19.922], [0.182, 9.436, 19.892], [1.184, 6.439, 19.879], [-5.815, 7.44, 19.906], [-2.813, 8.439, 19.892], [-1.812, 5.439, 19.886], [0.185, 4.435, 21.522], [-6.823, 5.42, 21.555], [-3.808, 6.429, 21.527], [-2.814, 3.439, 21.54], [2.19, 8.435, 21.545], [-4.813, 9.444, 21.562], [-1.822, 10.439, 21.574], [-0.817, 7.434, 21.523]]}}], "notes_on_the_results": {"notes": ["in cell 1 the two interfaces together are rich in the semiconductor's anions, as the search could choose among a face's endings and add atoms; a real contact with fewer to draw on could have another barrier", "in its cell the two crystals have mixed, so the interface isn't abrupt: the barrier there is that of the mixed layer found, and not of the contact's own crystal and face, and the interface energy includes the heat of that reaction, as far as this thin cell and short search let it go", "the search could add or remove atoms at the chemical potentials given, as if from a reservoir, and the interface energy includes what that gained; had the two crystals been their only source, with pure elements left over or the alloy's proportions shifted, the same cells would give 1.29 J/m², or less if those elements reacted in turn", "along (001) this ordered alloy is a stack of pure planes, and the search tried only three of each face's four endings, so which parent compound's layer meets the contact, and a surplus of up to a plane, may come from that limit or from only a slight preference"]}, "run_times": ["structure search with the learned potential PET-MAD (158 atoms): 713 s on 16 vCPUs (AMD EPYC).", "r²SCAN relaxation in our DFT code (158 atoms): 417 s on 16 vCPUs (AMD EPYC).", "r²SCAN single point in our DFT code (158 atoms): 473 s on 60 vCPUs (AMD EPYC)."]}